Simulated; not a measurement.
{"formula": "Sc2Si2O7", "space_group": "Fd-3m", "property": "dielectric response", "method": {"name": "r²SCAN perturbation theory, at 0 K", "program": "dft", "known_error": "In our tests against measurements, in r²SCAN, electronic permittivities under 5, in transition metals' compounds, were typically 10% off (4 crystals)."}, "notes": ["The indices and the reflectance, at normal incidence, hold well below the gap and above the vibrations, and the polarisability is by Clausius and Mossotti's relation.", "Tensors have x along a and y in the plane of a and b, and a Born tensor is that of the atom at its site's listed position, with a row for each direction of the field. An element's sites are numbered in the structure's order.", "The listed frequencies are harmonic, at Γ and transverse, with each degenerate set given once, and a negative one is imaginary. Stability away from Γ wasn't calculated.", "The remaining notes are on the crystal's structure and ground state.", "The measured crystal that matches it was made under high pressure, and may be only metastable at normal pressure.", "A real form can lie above another if it is made at high pressure or temperature. DFT can also misrank two forms, as r²SCAN puts rutile above anatase, and hcp Co above bcc.", "The gap in r²SCAN is typically 20 to 30% too narrow, by our tests."], "caution": "The crystal's structure or ground state is in some doubt; see the notes after the results.", "structure": {"origin_choice": 2, "cell": {"a": 9.286}, "sites": [["Sc", "16c", 0, 0, 0], ["Si", "16d", 0.5, 0.5, 0.5], ["O", "8a", 0.125, 0.125, 0.125], ["O", "48f", 0.4261, 0.125, 0.125]], "relaxed_in": "r²SCAN", "starting_structure": "a measured one from the Crystallography Open Database"}, "values": {"static_permittivity": null, "electronic_permittivity": 4.11, "ionic_permittivity": null, "refractive_index": 2.03, "principal_refractive_indices": [2.027, 2.027, 2.027], "birefringence": 0.0, "reflectance_below_the_gap": 0.115, "electronic_polarisability_Å3_per_formula_unit": 12.2, "static_permittivity_tensor": null, "electronic_permittivity_tensor": [[4.11, 0, 0], [0, 4.11, 0], [0, 0, 4.11]], "born_charges_e": [{"site": "Sc", "mean": 3.91, "tensor": [[3.91, 0.18, 0.18], [0.18, 3.91, 0.18], [0.18, 0.18, 3.91]]}, {"site": "Si", "mean": 3.92, "tensor": [[3.92, -0.34, -0.34], [-0.34, 3.92, -0.34], [-0.34, -0.34, 3.92]]}, {"site": "O1", "mean": -2.66}, {"site": "O2", "mean": -2.17, "tensor": [[-2.11, 0, 0], [0, -2.2, -0.17], [0, -0.17, -2.2]]}], "infrared_active_frequencies_cm-1": [176, 269, 409, 496, 545, 634, 761], "permittivity_that_each_adds": null, "other_optical_frequencies_cm-1": [-27, 182, 321, 333, 352, 385, 424, 449, 485, 545, 576, 613, 649, 657, 683, 722, 842, 879], "highest_polar_longitudinal_frequency_cm-1": 881}, "measured": ["Measured on Sc2Si2O7 (C2/m): refractive index 1.803 (at 589 nm, greatest principal value).", "Measured on Sc2Si2O7 (thortveitite, C2/m): refractive index 1.793 (single crystal, at 589 nm, middle principal value).", "Measured on Sc2Si2O7 (thortveitite, C2/m): refractive index 1.809 (single crystal, at 589 nm, greatest principal value)."], "ground_state": {"method": "r²SCAN", "program": "dft", "energy_above_hull_meV_per_atom": 68, "magnetic_order": "none"}, "notes_on_the_results": {"notes": ["The static permittivity is too unsure to count as a result. A vibration at Γ is imaginary, at 27i cm⁻¹, so in r²SCAN the crystal would distort, unless zero-point motion or heat holds it. The ions' response holds only at a minimum. Moving the atoms along the vibration at 27i cm⁻¹ would lower the space group to I-42d, R32 or Ima2, or further, depending on how its components are combined. As calculated, the static permittivity would be 22.5.", "The lowest optical vibration's kinetic energy is 99% Sc, and the highest one's 100% O.", "The structure's symmetry forbids piezoelectricity.", "The remaining notes are on the crystal's structure and ground state.", "The crystal lies 68 meV per atom above another structure of this formula, a measured one (COD 1528085) in space group C2/m."]}, "run_times": {"this_property": ["r²SCAN DFPT Γ-point phonons, permittivity and Born charges with their ground state (22 atoms, 4×4×4 k-mesh): 5.1 min on 4 vCPUs (AMD EPYC)."]}}